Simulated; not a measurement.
{"material": "amorphous Zr₅₄Hf₃₈Ba₈ oxynitride with 50% N", "nominal_atomic_percent": {"Ba": 3.15, "Hf": 14.98, "N": 30.28, "O": 30.28, "Zr": 21.29}, "how_its_cells_were_made": "The learned potential PET-MAD-S 1.6 cooled 6 melts of about 99 atoms (starting temperature 4300 to 4500 K) at 95 to 290 K/ps, with its pressure corrected to DFT's, to 45% of their starting temperature, and then to 300 K in a few ps. VASP, in r²SCAN+rVV10 without spin, then relaxed each glass's atoms and volume at 0 K. Springs kept the hot anions from pairing. So fast a quench leaves more disorder than a real glass has, and the composition may really crystallise or unmix.", "cell": "Number 2 of 6. One cell's values scatter about the glass's.", "atoms_in_the_cell": {"Ba": 3, "Hf": 15, "N": 30, "O": 30, "Zr": 21}, "structure": {"method": "A learned potential's quench, last relaxed in r²SCAN+rVV10 by our DFT code.", "cubic_cell_side_angstrom": 10.989, "positions_angstrom": {"Ba": [[8.17, 7.41, 1.37], [10.21, 7.85, 4.65], [9.32, 4.59, 10.21]], "Hf": [[4.54, 7.72, 1.73], [5.96, 4.69, 8.19], [6.53, 10.29, 7.35], [7.98, 5.16, 5.75], [9.65, 10.41, 2.07], [0.34, 4.0, 4.98], [0.37, 9.68, 7.45], [2.83, 6.99, 4.38], [6.71, 1.9, 9.84], [1.73, 3.92, 9.36], [3.12, 1.7, 0.44], [3.51, 4.09, 6.02], [7.25, 2.58, 2.35], [2.45, 9.94, 9.92], [8.34, 7.64, 7.78]], "N": [[4.76, 1.38, 10.15], [7.19, 3.92, 4.14], [2.21, 1.35, 9.41], [10.28, 2.24, 5.49], [10.94, 10.2, 9.35], [3.56, 4.52, 3.73], [2.28, 2.38, 2.29], [5.61, 5.02, 6.12], [5.89, 9.25, 2.03], [0.5, 3.07, 0.13], [3.32, 3.76, 8.04], [1.08, 5.81, 9.02], [8.94, 7.93, 9.79], [5.89, 6.1, 1.51], [2.01, 2.78, 5.14], [3.04, 0.01, 4.36], [4.87, 5.96, 9.39], [4.85, 7.1, 3.86], [10.67, 7.73, 7.48], [6.27, 8.26, 7.79], [7.8, 7.16, 5.67], [4.28, 9.08, 10.53], [3.77, 7.4, 6.58], [7.68, 0.87, 6.3], [0.07, 8.99, 2.19], [4.19, 0.43, 1.87], [2.84, 8.49, 2.73], [0.21, 0.54, 3.24], [4.43, 2.27, 5.82], [2.27, 8.78, 8.2]], "O": [[10.47, 10.53, 5.86], [10.98, 2.92, 8.42], [6.92, 1.32, 0.77], [1.88, 0.09, 6.87], [8.52, 9.71, 7.72], [3.07, 3.81, 0.07], [6.78, 10.76, 9.39], [6.57, 3.93, 10.17], [1.77, 0.09, 0.59], [7.98, 3.51, 7.01], [1.3, 6.21, 3.25], [5.42, 9.62, 5.49], [9.93, 5.31, 5.57], [0.2, 3.98, 3.03], [1.7, 8.43, 5.43], [8.19, 9.83, 0.7], [8.85, 1.44, 9.24], [1.81, 5.48, 5.78], [7.73, 5.69, 8.04], [8.78, 1.35, 2.94], [4.49, 10.67, 7.7], [8.81, 3.47, 1.46], [1.56, 8.4, 10.82], [5.92, 2.53, 7.99], [8.64, 9.76, 3.72], [3.15, 6.13, 1.16], [10.05, 0.77, 0.59], [10.72, 6.48, 0.53], [5.35, 3.44, 1.97], [6.04, 1.31, 3.82]], "Zr": [[1.62, 6.84, 7.31], [0.16, 1.37, 9.95], [3.29, 9.7, 6.21], [2.15, 4.41, 2.13], [3.86, 1.68, 8.16], [1.21, 7.45, 1.61], [1.93, 10.41, 2.53], [4.93, 4.9, 0.2], [6.4, 2.5, 5.71], [8.83, 10.09, 9.79], [3.76, 2.13, 3.66], [5.11, 10.42, 3.48], [9.32, 2.16, 7.31], [4.49, 7.83, 8.73], [5.62, 10.53, 0.41], [1.11, 0.98, 5.14], [5.72, 7.43, 5.75], [10.6, 2.37, 1.9], [9.02, 0.45, 4.76], [0.01, 7.58, 9.75], [5.52, 5.1, 3.4]]}}, "density": {"method": "The volume that VASP's r²SCAN+rVV10 gave after the learned potential's quench.", "known_error": "It was 4% from the measured density (root mean square) in 45 oxide glasses and dense films.", "g_per_cm3": 7.39}, "thermal_conductivity": {"method": "Calculated by the harmonic theory of Allen and Feldman, in r²SCAN+rVV10 without spin, by our plane-wave PAW DFT code. That relaxed the cell's atoms again at its volume, to 0.003 eV/Å, and found its force constants by perturbation theory, at 500 eV and Γ. They were interpolated to 4×4×4 wavevectors, with the long-ranged forces of the Born charges. A mode's diffusivity sums its couplings to the others by the heat flux, and we gave that sum's delta function a Gaussian's standard deviation of 1.1 meV, which is four spacings of the lower half of the modes. The modes have Bose–Einstein statistics, and the structure is frozen at every temperature. Anharmonicity, the long free paths of sound waves, any electrons' heat and a film's interfaces are left out.", "known_error": "It usually reads low, and it failed its check on films. For about 55 bulk oxide glasses at room temperature, it gave a median 0.8 of the measured value, and 0.65 to 1.1 for eight in ten. About a quarter of those were measured as diffusivities, which we multiplied by our own heat capacities. For 19 oxide and nitride films the median was 0.8 too, but that range was 0.5 to 1.6, and it predicted the changes between one laboratory's films no better than assuming none. In–Zn and In–Ga–Zn oxides read 0.45 to 0.75, and no oxide of Hf or Zr could be checked. Other temperatures are nearly unchecked, and the cold values can be much lower still, as Si₃N₄'s was at 100 K.", "at_300_k_w_per_m_k": 0.795, "along_x_y_and_z_at_300_k_w_per_m_k": [0.748, 0.798, 0.84], "by_temperature_w_per_m_k": {"100 K": 0.392, "150 K": 0.542, "200 K": 0.655, "250 K": 0.737, "300 K": 0.795, "400 K": 0.868, "500 K": 0.908, "600 K": 0.932}}, "dielectric_response": {"method": "Perturbation theory in r²SCAN+rVV10 by our DFT code, on a shifted 2×2×2 mesh, with the ions' part from the harmonic modes at Γ. One soft mode can dominate that part in a cell.", "known_error": "These weren't themselves checked against measurements. In 356 oxide cells both constants were a median 2% above those of a method in VASP, whose static constant erred by about 25% against measured oxides. That one was 1.6 to 1.8 times too high for five of nine films with much La or Zr, and only 0.4 to 0.6 of the four highest measured constants, those of Nb₂O₅, SrTa₂O₆, LaLuO₃ and a bismuth borate.", "electronic_dielectric_constant": 6.27, "static_dielectric_constant": 29.4, "mean_born_charges_e": {"Ba": 2.97, "Hf": 5.0, "N": -3.38, "O": -2.8, "Zr": 4.83}}, "notes_on_the_results": {"remarks": ["1 of the 6 melts showed Bragg peaks at first, and ended amorphous only when cooled again, faster."]}, "run_times": ["r²SCAN+rVV10 relaxation, perturbation theory with a field and Allen–Feldman sums in our DFT code (99 atoms): 859 s on 16 vCPUs (AMD EPYC)."]}